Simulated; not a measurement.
{"formula": "Y3VO6", "space_group": "R-3", "property": "effective masses", "method": {"name": "r²SCAN+U without spin–orbit coupling or phonons, as the bare bands' conductivity masses, averaged over each edge's carriers at 300 K", "program": "The DFT code and BoltzTraP2 26.3.1"}, "notes": ["A carrier's mass is the harmonic mean over directions.", "The distance to the next band is the least at one k-point, among the states within 0.1 eV of the edge.", "A density-of-states mass is that of one band with both spins which would hold as many carriers.", "The moments are held in their order, which a real crystal may have lost at 300 K. Another order, even of nearly the same energy, can halve or double a heavy mass.", "These masses can depend strongly on the U, and with the same U two codes differed by a quarter in one of our tests. Real carriers in such a crystal may hop as small polarons, which are left out.", "Coordinates of k are in the reciprocal axes of the conventional cell.", "The remaining notes are on the crystal's structure and ground state.", "In our tests on oxides, the gap in r²SCAN with a U missed measured ones by 0.5 eV on average, and was about as often too wide as too narrow.", "r²SCAN+U can choose the wrong magnetic order, or give one to a crystal that really has none."], "caution": "Some of these results are doubtful; see the notes after them.", "values": {"electron_mass_mₑ": 33, "electron_masses_by_direction_mₑ": {"in the ab plane": 34, "along c": 32}, "electron_density_of_states_mass_mₑ": 12, "effective_density_of_conduction_states_at_300_K_per_cm3": 1e+21, "conduction_bottom_at": "zone-boundary point k = (0, 1, 0.5)", "distance_to_the_next_conduction_band_of_its_spin_eV": 0.04, "distance_to_the_conduction_bottom_of_the_other_spin_eV": 1.09, "hole_mass_mₑ": 14, "hole_masses_by_direction_mₑ": {"in the ab plane": 12, "along c": 18}, "hole_density_of_states_mass_mₑ": 13, "effective_density_of_valence_states_at_300_K_per_cm3": 1.2e+21, "valence_top_at": "zone-boundary point k = (0.5, 0.5, 0)", "distance_to_the_next_valence_band_of_its_spin_eV": 0.0, "distance_to_the_valence_top_of_the_other_spin_eV": 2.19}, "structure": {"cell": {"a": 9.382, "c": 10.703}, "sites": [["Y", "18f", 0.0426, 0.2679, 0.2019], ["V", "3a", 0, 0, 0], ["V", "3b", 0, 0, 0.5], ["O", "18f", 0.0278, 0.1847, 0.8849], ["O", "18f", 0.028, 0.2038, 0.4027]], "relaxed_in": "r²SCAN+U (U = 1 eV on V)", "starting_structure": "a calculated one from the Alexandria database"}, "ground_state": {"method": "r²SCAN+U", "program": "dft", "energy_above_hull_meV_per_atom": 22, "magnetic_order": "ferromagnetic", "kind_of_order_is_decided_in_this_method": false}, "notes_on_the_results": {"notes": ["The gap of these bands, 1.55 eV, is well under HSE06's, 3.09, but HSE06 can overstate the gaps of such compounds, so either may be the nearer.", "The remaining notes are on the crystal's structure and ground state.", "The magnetic order is undecided, since the lowest states are too close to rank with confidence."], "on_the_method": {"known_error": "We have no test on magnets or on bands as narrow as its electrons' and holes', whose masses depend strongly on the functional and the U, and whose real carriers often hop as small polarons."}}, "run_times": {"this_property": ["r²SCAN+U single point with band energies, 6 runs (20 atoms, 160 k-points, spin-polarised): from 14 s (bands at 35 k-points) to 44 s (bands at 320 k-points) on 16 vCPUs (AMD EPYC), summing to 2.9 min.", "BoltzTraP2, band interpolation and Boltzmann transport (20 atoms, 6 bands, 293 irreducible k-points): 5 s on 4 vCPUs (AMD EPYC).", "Together these used 47 vCPU-minutes."]}}